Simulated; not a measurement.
{"formula": "C4H7GaO8", "space_group": "Ibam", "property": "orbital make-up of the electronic states", "method": {"name": "r²SCAN+rVV10, with Löwdin's projections of the states", "program": "our DFT code", "known_error": "In our tests on 61 crystals, our DFT code and VASP agreed within 0.05 eV on a centre and 1 point on a share nine times in ten, but another choice of orbitals often changes a share by 10 to 60% of itself, and typically moves a centre by 0.1 eV, or by 0.3 for an early metal's d and 0.7 for a metal's p."}, "notes": ["Our DFT code projects the states on free atoms' orbitals, made orthogonal by Löwdin's method, and our own script averages over energy, so counts and shares are approximate.", "A shell's centre is the mean energy of the middle 80% of its filled states, over all its element's atoms, and its marks are the means around their 10% and 90% points. Its count includes its share of the bonds, so a formally empty shell has one too.", "What a shell has below the lowest energy that is counted, as in the 2s bands of N, O and F, is left out, so its count can be short.", "Energies are from the valence-band top, and states are counted down to −12 eV, or −17 for Ga 4s. A shell may have gaps between its marks, so its centre is a mean and needn't be a level. Weight in a distant band can pull a mark far out, and the centre too.", "The shares of the highest filled and the lowest empty state are means over any states that are degenerate with them. Those within 0.3 eV can differ, since a flatter band nearby can outweigh that state.", "The rest of the states lies in shells that aren't named, such as most elements' outer s, or in no orbital, as between the atoms.", "The remaining notes are on the crystal's structure and ground state.", "The gap in r²SCAN+rVV10 is typically 20 to 30% too narrow, by our tests."], "structure": {"cell": {"a": 8.543, "b": 10.791, "c": 15.995}, "sites": [["Ga", "8h", 0, 0, 0.0908], ["H", "8j", 0.2101, 0.11, 0], ["H", "16k", 0.1003, 0.2859, 0.4531], ["H", "16k", 0.1221, 0.4411, 0.3151], ["H", "16k", 0.1484, 0.1735, 0.1754], ["C", "16k", 0.2299, 0.4896, 0.2976], ["C", "16k", 0.2364, 0.384, 0.16], ["O", "8j", 0.1067, 0.6572, 0], ["O", "8j", 0.0983, 0.0842, 0], ["O", "16k", 0.1362, 0.0785, 0.1781], ["O", "16k", 0.1323, 0.3088, 0.1785], ["O", "16k", 0.149, 0.1367, 0.3889]], "relaxed_in": "r²SCAN+rVV10", "starting_structure": "a measured one from the Crystallography Open Database"}, "values": {"filled_shells": {"Ga 4s": {"electrons_per_atom": 0.5, "centre_eV": -6.86, "lower_mark_eV": -8.6, "upper_mark_eV": -3.1}, "Ga 4p": {"electrons_per_atom": 0.8, "centre_eV": -4.79, "lower_mark_eV": -8.0, "upper_mark_eV": -1.5}, "H 1s": {"electrons_per_atom": 0.5, "centre_eV": -6.0, "lower_mark_eV": -9.1, "upper_mark_eV": -2.1}, "C 2p": {"electrons_per_atom": 2.2, "centre_eV": -5.64, "lower_mark_eV": -9.3, "upper_mark_eV": -1.6}, "O 2p": {"electrons_per_atom": 4.8, "centre_eV": -3.21, "lower_mark_eV": -7.6, "upper_mark_eV": -0.6}}, "shares_within_0.3_eV_of_the_valence_band_top_percent": {"O 2p": 83, "C 2p": 12, "H 1s": 2, "the rest": 3}, "shares_within_0.3_eV_of_the_conduction_band_bottom_percent": {"C 2p": 52, "O 2p": 34, "H 1s": 6, "the rest": 7}, "shares_of_the_highest_filled_state_percent": {"O 2p": 79, "C 2p": 16, "the rest": 4}, "shares_of_the_lowest_empty_state_percent": {"C 2p": 50, "O 2p": 33, "H 1s": 8, "the rest": 9}}, "ground_state": {"method": "r²SCAN+rVV10", "program": "our DFT code", "energy_above_hull_meV_per_atom": 104, "magnetic_order": "none"}, "run_times": {"this_property": ["Our DFT code, r²SCAN+rVV10 single point with density of states (80 atoms, 4×4×4 k-mesh, 9×9×9 k-mesh for the density of states): 4.8 min on 16 vCPUs (AMD EPYC)."]}}